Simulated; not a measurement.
{"formula": "Sr2Cu5Ge3", "space_group": "Ibam", "property": "optical response and colour of a metal", "method": {"name": "r²SCAN", "program": "dft", "known_error": "In our tests on 21 metals, its reflectance near 633 nm missed the measured one by 4 percentage points in the median, but by 19 to 28 in copper, TiN and AuAl₂, and in an earlier test by 38 in VN."}, "notes": ["The spectrum is that of independent particles, without local fields or spin–orbit coupling. The free electrons' damping isn't calculated, but taken as 0.1 eV. The transitions between bands are smeared by 0.1 eV, and their lifetimes, which would smooth peaks and dips, are left out.", "A reflectance is a flat surface's at normal incidence, and the colour is that of its mirror reflection in daylight. They and ε are means over polarisations. The film is free-standing and has that mean ε, and the sunlight is AM1.5G. The sphere is far smaller than the wavelength, and a value for a range is a mean over photon energy.", "r²SCAN puts the filled d bands of Cu too high, so any transitions from them begin too low, in a true metal by some tenths of an eV.", "The lowest plasmon is taken as the first energy at which ε₁ rises through zero with an ε₂ under 2, or under 5 if that zero is sharp. The strongest peak of energy loss can lie far higher. Over 8 eV ε₁ often grazes zero, so the plasmon can be many eV wide, and another zero could have counted. Its energy hasn't been tested against measurement."], "structure": {"cell": {"a": 10.022, "b": 11.838, "c": 6.105}, "sites": [["Sr", "8j", 0.2445, 0.1243, 0], ["Cu", "4a", 0, 0, 0.25], ["Cu", "8g", 0, 0.2532, 0.25], ["Cu", "8j", 0.13, 0.3809, 0], ["Ge", "4b", 0.5, 0, 0.25], ["Ge", "8j", 0.1234, 0.8706, 0]], "relaxed_in": "r²SCAN", "starting_structure": "a calculated one from the Alexandria database"}, "values": {"unscreened_plasma_energy_of_free_electrons_eV": 3.31, "least_unscreened_plasma_energy_over_polarisations_eV": 3.1, "polarisation_of_plasmon_and_onset": "along c", "lowest_plasmon_eV": 13.15, "interband_onset_eV": null, "reflectance_percent": {"450 nm": 45, "550 nm": 57, "633 nm": 62, "650 nm": 62}, "permittivity_at_633_nm": {"ε1": -7.5, "ε2": 13}, "interband_ε2": {"0.5 eV": 101, "0.75 eV": 55, "1 eV": 37, "1.25 eV": 24, "1.5 eV": 19, "2 eV": 12, "3 eV": 8.2, "5 eV": 6.5}, "plasmonic_quality_−ε1/ε2_at_633_nm": 0.6, "colour_CIELAB": {"L*": 80, "a*": 2, "b*": 11, "C*": 11}, "sunlight_absorbed_by_an_opaque_piece_percent": 37, "daylight_through_a_10_nm_film_percent": 38, "width_of_hyperbolic_range_eV": 0.0, "absorption_of_a_small_sphere_in_water_um2_per_um3": {"400 to 700 nm": 27, "700 to 1350 nm": 5.5}, "mean_interband_ε2_from_800_to_2500_nm": 42}, "ground_state": {"method": "r²SCAN", "program": "dft", "energy_above_hull_meV_per_atom": 89, "magnetic_order": "none"}, "notes_on_the_results": {"notes": ["The free electrons' plasma energy is 3.31 eV (3.1 along a, 3.1 along b and 3.7 along c). The plasmon is given for light polarised along c, where the crystal conducts best. That polarisation's ε₁ first rises through zero at 2.53 eV, but with an ε₂ of 8.0 that is too damped to count as a plasmon. The lowest zero that is sharp, or has little loss, is the plasmon at 13.15 eV.", "For light polarised along c, the ε₂ of the transitions between bands is already over 1 at 0.3 eV, the lowest energy that is looked at, so no onset is given. A clear window, in which it stays under 1 just above the plasmon, is looked for only where the plasmon lies under 5 eV.", "At 633 nm, by axis, ε is −11 + 11i along a, −4.6 + 15i along b and −7.0 + 11i along c. Depending on the polarisation, it reflects 69% along a, 56% along b and 60% along c, a contrast of 13 points.", "The absorption of a small sphere of it in water has no strong, clear peak between 0.5 and 5 eV, but rises to 75 μm² per μm³ by 5 eV. The sphere's plasmon needs ε₁ near −3.5 and a small ε₂.", "From 3.11 eV to 4.49 eV, ε₁ is negative for one polarisation and positive for another, and that is the widest of several such stretches. But to count as hyperbolic it has to be larger in size than ε₂ in both, and no such range is 0.05 eV wide. Within that stretch it comes nearest at 3.21 eV, where ε is 1.2 + 4.2i along a, −2.4 + 8.6i along b and −2.0 + 8.4i along c."]}, "run_times": {"this_property": ["r²SCAN single point with independent-particle optics (20 atoms, 192 k-points, 96-point k-mesh for the optics, 285 bands, k·p interpolation between the k-points): 2.1 min on 16 vCPUs (Intel Xeon)."]}}